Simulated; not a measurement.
{"film": "amorphous In–Ga–Zn oxide (In:Ga:Zn = 10:1:1)", "defect": "two H in an oxygen vacancy", "method": "Plane-wave PAW DFT in VASP 6.6.1, with the potentials In_d, Ga_d_GW, Zn, O and H, at 450 eV, in a periodic amorphous cell of about 72 metal atoms, made self-consistent at the one k-point (¼, ¼, ¼). Each run begins with a rough one in PBEsol, which in a charged cell gives a BRMIX warning, as it starts from neutral atoms. Every run is a single point at a structure that r²SCAN relaxed in our DFT code, in a cell that a learned potential had quenched. A defect's structure is a minimum from a search about one site. It needn't be the lowest there, nor its charge the stable one. The cell has one defect for about 100 O, and a uniform background cancels any charge. Its O are matched to the perfect film's by the least movement, which also names any vacant site, and a distance from the defect is from the nearest of that site and its H. r²SCAN and LAK are meta-GGAs, and HSE06 is a screened hybrid. A shift is a core electron's binding energy, as XPS sees it, less its element's mean in the perfect cell. An initial-state shift has no hole, and is that of the depth of r²SCAN's 1s level, for the metals too. A shift with the hole comes from the cost in total energy of taking an electron from one atom's O 1s, In 3d, Ga 2p or Zn 2p shell and out of the cell, while the valence electrons relax, without spin, and the atoms and the other core electrons are held. That cost less the 1s level's depth is set against its mean over eight O, or two atoms of that metal, drawn at random from the perfect cell, and the difference is added to the initial-state shift. A defect's cell is aligned with the perfect one on the levels of the half of the atoms that lie furthest from the defect. The atoms described are any hydroxyl's O, the nearest metal to any H on metal and, where electrons are trapped, the nearby metal or pair of metals whose spheres gain most s electrons in r²SCAN. Beside an H, those must also match the metals that hold the electrons in our DFT code. If that leaves no O or no metal, the most changed one is added, which is that within 4 Å whose 1s level the defect moves most, up or down. In, Ga and Zn count as bonded to O within 2.65, 2.35 and 2.5 Å, and to H within 2.45, 2.2 and 2.25, and H to O within 1.3.", "film's_making": "The film is modelled by 7 cubic, periodic and stoichiometric cells of 177 atoms, with no surface and no hydrogen of their own. A learned potential cooled each from a melt, at 30 K/ps from 1,900 to 700 K, at no pressure. Most compositions were cooled more slowly, but those like this one then tend to crystallise. 1 more of this film's cells was dropped for beginning to crystallise. r²SCAN relaxed the cells to zero pressure, though a cube keeps a shear stress of about 1 GPa, and aged them: it put a vacancy (neutral, and +2) or a proton at each O, or a hydride beside each metal atom, relaxed, undid that and relaxed again, and kept any form that was over 0.04 eV lower with no O–O or metal–metal bond. A wider search can still find lower ones. A sputtered or ALD film isn't made so, and its structure may differ.", "known_errors": "An initial-state shift can have the wrong sign beside a defect: in our first 450 or so defects, r²SCAN's hole added 0.4 to 1.0 eV at a hydroxyl, and took 0.3 to 1.0 eV from a metal with trapped electrons, 0.2 ± 0.1 from a hydride's metal and 0.1 ± 0.2 from an O beside a vacancy. Beside a charged defect that was alone, with no free carriers, the shifts would be roughly 0.2 eV higher for each positive charge and lower for each negative one, which can be 100% of them, and that isn't added. The few drawn atoms leave the zero of the shifts with a hole unsure by about 0.04 eV, or 8% of a shift of 0.5 eV. In five defects' cells, a cutoff of 600 eV or four k-points moved r²SCAN's shifts by at most 0.01 eV, or 2% of their mean size. Between gases, such shifts were within about 5% of those of PySCF with all electrons, though each metal had only two or three gases. No larger cell was tried, and no second code has repeated a film.", "lab_check": "Against hydroxyls' measured O 1s shifts in eight crystalline hydroxides and oxyhydroxides, r²SCAN's were 14% (0.16 eV) off on average, mostly too small, which passes our bar of 25%. LAK's and HSE06's were 12% off. In amorphous InGaZnO₄, ZnGa₂O₄ and ZnAl₂O₄, seven separations of O 1s from a metal's line, less the same in that metal's own oxide, were 92% (0.23 eV) off in r²SCAN, which misses that bar, though the sources themselves scatter by 0.1 to 0.3 eV. The shifts of metal–metal bonds in GaSe and InSe had the right sign and were 33% too small, but are too few for a test. No shift at a vacancy or a hydride was checked.", "series": "XPS shifts: pairs of H in oxygen vacancies in amorphous In–Ga–Zn oxide (In:Ga:Zn = 10:1:1)", "cell": {"name": "cell 5, site 176", "atoms_with_no_defect": "In60 Ga6 Zn6 O105", "side_Å": 13.35, "film's_density_g/cm³": 6.57}, "charge": "+2", "hydrogen_is": "one H on metal and a hydroxyl", "metals_about_the_vacant_site_in_the_perfect_film": "In2Ga", "atoms_within_4_Å_of_the_defect_or_described_below,_by_their_numbers_in_this_cell,_xyz_in_Å": "the vacant site: 0.19 -0.01 0.29; H 176: 0.00 0.00 0.00; H 177: 0.98 -3.63 0.17; O 84: 0.42 -4.39 -0.04; Ga 63: 1.16 -0.48 -1.11; In 56: -1.67 -0.46 0.85; O 79: 2.64 -2.38 1.08; In 55: 1.62 1.33 1.55; O 132: 2.53 0.16 -0.06; O 133: 0.91 -2.16 -1.80; O 162: -0.70 -2.23 1.39; In 13: -0.43 -4.01 -1.97; In 43: 0.92 -6.15 1.18; O 94: -2.36 1.38 0.18; O 90: 0.76 0.53 -2.61; In 44: -1.66 -4.08 1.09; In 48: 1.01 -2.04 2.57; O 134: 0.93 0.00 3.07; O 74: -0.03 -4.97 2.63; O 154: -0.10 2.49 2.09; O 98: 2.96 -5.60 1.51; In 40: -1.34 3.13 0.39; O 129: -2.29 -3.66 -0.92; O 122: -2.26 -0.04 2.75; In 30: 3.93 -3.77 2.04; O 109: 1.13 -4.89 -3.12; In 57: 2.74 -3.42 -2.92; O 140: -3.39 -1.10 -0.19; O 143: 0.12 3.46 -1.08; O 171: 3.56 -5.23 -1.85; O 152: 0.70 6.16 -0.61; O 112: 2.61 2.86 0.61; O 146: 2.35 -3.09 3.71; In 24: -3.50 0.66 -1.43; In 8: 0.28 -1.21 -3.77; In 3: -0.96 1.11 3.94", "atoms": [{"line": "O 1s of atom 84", "is": "a hydroxyl's O", "neighbours_(and_how_many_O_each_metal_has)": "In at 2.14 Å (6 O), In at 2.20 Å (5 O), In at 2.39 Å (6 O); H at 0.974 Å", "from_the_defect_Å": 0.97, "in_the_perfect_film": "In at 2.06 Å (6 O), In at 2.08 Å (5 O), In at 2.11 Å (5 O)", "moved_from_there_Å": 0.36, "initial-state_shift_in_r²SCAN_eV": 0.95, "of_which_the_change_from_the_perfect_film_eV": 1.6, "shift_with_the_hole_eV": {"r²SCAN": 1.81, "LAK": 1.93, "HSE06": 1.81}}, {"line": "Ga 2p of atom 63", "is": "the nearest metal to an H on metal", "neighbours": "O at 1.83, 1.84 and 1.85 Å; H at 1.68 Å; nearest metal In at 2.89 Å", "from_the_defect_Å": 1.68, "in_the_perfect_film": "O at 1.84, 1.85, 1.85 and 1.89 Å; nearest metal In at 2.91 Å", "moved_from_there_Å": 0.12, "initial-state_shift_in_r²SCAN_eV": 0.72, "of_which_the_change_from_the_perfect_film_eV": 0.68, "shift_with_the_hole_eV": {"r²SCAN": 0.52, "LAK": 0.54, "HSE06": 0.57}}], "other_atoms_within_4_Å": {"columns": "the atom (and its neighbours), its distance from the defect in Å, its initial-state shift in r²SCAN, and the change in that from the perfect film, in eV", "rows": ["In 56 (4 O and 1 H, was 5 O) 1.93 0.30 0.43", "O 79 (In3) 2.26 -0.03 0.10", "In 55 (5 O, was 6 O) 2.32 0.48 0.43", "O 132 (In3Ga) 2.38 0.93 0.65", "O 133 (In3Ga) 2.46 0.34 0.20", "O 162 (In3, was In4) 2.51 0.19 -0.06", "In 13 (6 O) 2.60 -0.22 0.23", "In 43 (5 O) 2.72 0.25 0.40", "O 94 (In3) 2.74 -0.05 0.12", "O 90 (In2Ga) 2.77 0.26 0.21", "In 44 (6 O, was 5 O) 2.84 0.59 0.41", "In 48 (5 O) 2.87 0.10 -0.14", "O 134 (In4) 2.88 0.60 0.33", "O 74 (In4, was In3) 2.98 0.20 0.54", "O 154 (In4) 3.09 0.64 0.23", "O 98 (In4) 3.09 0.53 0.01", "In 40 (5 O) 3.43 0.09 0.04", "O 129 (In3Zn) 3.45 0.25 0.22", "O 122 (In3, was In4) 3.47 0.04 0.00", "In 30 (6 O) 3.49 0.12 -0.04", "O 109 (In4) 3.54 0.30 0.08", "In 57 (6 O) 3.56 -0.42 0.04", "O 140 (In2GaZn) 3.57 0.56 0.02", "O 143 (In3Zn) 3.63 -0.19 0.06", "O 171 (In4) 3.64 -0.19 0.00", "O 152 (In3Zn) 3.65 -0.01 0.06", "O 112 (In2Zn) 3.77 -0.53 0.13", "O 146 (In4) 3.83 -0.30 0.10", "In 24 (5 O) 3.84 -0.07 0.01", "In 8 (5 O) 3.97 0.14 0.09", "In 3 (6 O) 3.98 0.27 0.11"]}, "initial-state_shifts_in_r²SCAN_of_the_cell's_103_O_other_than_a_hydroxyl's": {"mean_change_from_the_perfect_film_of_the_19_within_4_Å_eV": 0.16, "greatest_eV": {"here": 0.93, "at_the_same_sites_in_the_perfect_film": 0.67}, "number_over_+0.8_eV": {"here": 2, "at_the_same_sites_in_the_perfect_film": 0}}, "rough_addition_to_the_shifts_beside_the_defect_if_it_were_alone,_with_no_background_or_free_carriers,_as_a_point_charge_in_the_film's_calculated_static_permittivity_eV": 0.35, "mean_seconds_for_one_hole_on_16_vCPUs,_with_the_last_two_starting_from_r²SCAN's_orbitals": {"the start in PBEsol": 254, "r²SCAN": 405, "LAK": 462, "HSE06": 2652}, "run_times": ["r²SCAN ground state, with core levels and field gradients, in VASP, 2 runs (177 to 178 atoms): 754 to 831 s each on 16 vCPUs (AMD EPYC).", "single points with a core hole in r²SCAN, then LAK, then HSE06, in VASP, 2 runs (178 atoms): 3,767 to 3,781 s each on 16 vCPUs (AMD EPYC).", "LAK ground state, with core levels and field gradients, in VASP (178 atoms): 1,748 s on 16 vCPUs (Intel Xeon).", "HSE06 ground state, with core levels and field gradients, in VASP (178 atoms): 3,758 s on 16 vCPUs (AMD EPYC)."]}